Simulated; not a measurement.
{"formula": "Eu2ThH8", "space_group": "Immm", "property": "band gap", "method": {"name": "HSE06, without phonons or spin–orbit coupling", "program": "our DFT code", "known_error": "In our tests on three rock-salt chalcogenides of divalent europium, HSE06's gap was 1 to 1.5 eV narrower than the measured one, and we have no test on its other compounds."}, "notes": ["Whether the gap is direct is judged in the zone of the magnetic cell, which is twice as large as the crystal's primitive cell and folds its bands.", "With divalent europium this gap depends on the code: VASP's is usually about 0.3 eV narrower than our DFT code's.", "HSE06 with spin–orbit coupling isn't set up here for magnets.", "Spin–orbit coupling, which is left out, may change this gap.", "The remaining notes are on the crystal's structure and ground state.", "r²SCAN can make the volume of a compound of divalent Eu 5% too small.", "r²SCAN puts europium's filled 4f states too high, so the real gap may be much wider than r²SCAN's.", "The ground state's two gaps alone don't show whether spin–orbit coupling has inverted the bands.", "r²SCAN can choose the wrong magnetic order, or give one to a crystal that really has none."], "values": {"band_gap_eV": 0.93, "gap_type": "indirect", "least_direct_gap_eV": 1.25, "band_gap_with_spin_orbit_eV": null}, "structure": {"cell": {"a": 3.768, "b": 5.744, "c": 11.507}, "sites": [["Eu", "4i", 0, 0, 0.3223], ["Th", "2a", 0, 0, 0], ["H", "4h", 0, 0.2345, 0.5], ["H", "4j", 0.5, 0, 0.1443], ["H", "8l", 0, 0.2599, 0.1522]], "relaxed_in": "r²SCAN", "starting_structure": "a guess, made by putting other elements into another crystal's structure, and relaxing or resizing it with learned potentials"}, "ground_state": {"method": "r²SCAN", "program": "our DFT code", "energy_above_hull_meV_per_atom": 0, "band_gap_eV": 0.15, "band_gap_with_spin_orbit_eV": 0.07, "magnetic_order": "antiferromagnetic"}, "run_times": {"this_property": ["Our DFT code, HSE06 single point with band energies (22 atoms, 30 k-points, bands at 7 k-points, spin-polarised): 55 s on 16 vCPUs (Intel Xeon).", "Our DFT code, PBEsol+U single point (22 atoms, 18 k-points, spin-polarised): 10 s on 4 vCPUs (Intel Xeon).", "Our DFT code, HSE06 single point (22 atoms, 30 k-points, spin-polarised): 36 s on 16 vCPUs (Intel Xeon).", "Together these used 25 vCPU-minutes."]}}